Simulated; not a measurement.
{"formula": "TlBr2", "space_group": "I4_1/a", "property": "effective masses", "method": {"name": "r²SCAN+rVV10 without spin–orbit coupling or phonons, as the bare bands' conductivity masses, averaged over each edge's carriers at 300 K", "program": "The DFT code and BoltzTraP2 26.3.1", "known_error": "We have no test on bands as narrow as its holes', whose masses depend strongly on the functional, and whose real carriers often hop as small polarons, while in our tests the electrons' masses of 12 semiconductors were 8% off HSE06's."}, "notes": ["A carrier's mass is the harmonic mean over directions.", "The distance to the next band is the least at one k-point, among the states within 0.1 eV of the edge.", "Coordinates of k are in the reciprocal axes of the conventional cell.", "The remaining notes are on the crystal's structure and ground state.", "The gap of a halide in r²SCAN+rVV10 is typically 25 to 35% too narrow, by our tests."], "values": {"electron_mass_mₑ": 0.83, "electron_masses_by_direction_mₑ": {"in the ab plane": 0.71, "along c": 1.3}, "electron_density_of_states_mass_mₑ": 2.1, "effective_density_of_conduction_states_at_300_K_per_cm3": 7.6e+19, "conduction_bottom_at": "near k = (0.23, 0.38, 1)", "distance_to_the_next_conduction_band_eV": 0.51, "hole_mass_mₑ": 3.6, "hole_masses_by_direction_mₑ": {"in the ab plane": 4.0, "along c": 3.1}, "hole_density_of_states_mass_mₑ": 6.3, "effective_density_of_valence_states_at_300_K_per_cm3": 4e+20, "valence_top_at": "near k = (0.18, 0.42, 0)", "distance_to_the_next_valence_band_eV": 0.03}, "structure": {"origin_choice": 2, "cell": {"a": 7.253, "c": 16.054}, "sites": [["Tl", "4a", 0, 0.25, 0.125], ["Tl", "4b", 0, 0.25, 0.625], ["Br", "16f", 0.1685, 0.0004, 0.2869]], "relaxed_in": "r²SCAN+rVV10", "starting_structure": "a calculated one from the Alexandria database"}, "ground_state": {"method": "r²SCAN+rVV10", "program": "dft", "energy_above_hull_meV_per_atom": 5, "magnetic_order": "none"}, "run_times": {"this_property": ["r²SCAN+rVV10 single point with band energies, 5 runs (12 atoms, 32 k-points): from 9 s (bands at 24 k-points) to 29 s (bands at 320 k-points) on 16 vCPUs (Intel Xeon), summing to 86 s.", "r²SCAN+rVV10 single point with band energies, 2 runs (12 atoms, 32 k-points): 9 s (bands at 2 k-points) and 12 s (bands at 8 k-points) on 4 vCPUs (Intel Xeon).", "BoltzTraP2, band interpolation and Boltzmann transport (12 atoms, 6 bands, 416 irreducible k-points): 13 s on 4 vCPUs (AMD EPYC).", "Together these used 25 vCPU-minutes."]}}